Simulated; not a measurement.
{"formula": "AcCoN3", "space_group": "C2/m", "property": "band gap", "method": {"name": "HSE06, without phonons or spin–orbit coupling, but for the values that name the coupling", "program": "dft", "known_error": "In our tests on eight compounds of Cr, Fe, Co or Ni without moments, HSE06's gap was always wider than the measured one, by 0.5 to 2.3 eV, about as much as it lay above plain r²SCAN's."}, "notes": ["If this gap lies between the filled and the empty d levels of Co, HSE06 may overstate it, since in pyrite it sets such levels over 1 eV farther apart than GW does (Zhang and Jiang, 2021, Front. Chem. 9, 747972).", "HSE06's band edges were sought on its k-mesh, at points where the ground state's bands lie at or near their edges, and where its own levels pointed to a narrower gap. So a place that symmetry doesn't fix is usually taken from those bands, and is only rough.", "The change that spin–orbit coupling makes to the gap is from HSE06 made self-consistent with it.", "Coordinates of k are in the reciprocal axes of the conventional cell."], "structure": {"cell": {"a": 10.821, "b": 4.227, "c": 7.481, "beta": 101.05}, "sites": [["Co", "4i", 0.0384, 0, 0.1518], ["Ac", "4i", 0.3338, 0, 0.2091], ["N", "4i", 0.1016, 0, 0.3716], ["N", "4i", 0.1323, 0, 0.9711], ["N", "4i", 0.1505, 0, 0.5265]], "relaxed_in": "r²SCAN", "starting_structure": "a calculated one, made by putting other elements into a structure from the Materials Project or the Crystallography Open Database and relaxing it with the learned potential PET-OMat"}, "values": {"band_gap_eV": 1.6, "gap_type": "indirect", "valence_top_at": "zone-boundary point k = (0, 0, 0.5)", "conduction_bottom_at": "near k = (0, 0.54, 0)", "least_direct_gap_eV": 1.81, "least_direct_gap_at": "near k = (1, 0.33, −0.5)", "band_gap_with_spin_orbit_eV": 1.6, "least_direct_gap_with_spin_orbit_eV": 1.8}, "ground_state": {"method": "r²SCAN", "program": "dft", "energy_above_hull_meV_per_atom": 0, "band_gap_eV": 0.7, "band_gap_with_spin_orbit_eV": 0.69, "magnetic_order": "none"}, "run_times": {"this_property": ["HSE06 single point with band energies, 2 runs (10 atoms): 29 s (30 k-points, bands at 3 k-points) and 54 s (108 k-points, bands at 12 k-points) on 16 vCPUs (Intel Xeon).", "HSE06+SOC single point with band energies (10 atoms, 30 k-points, bands at 3 k-points): 6.6 min on 32 vCPUs (Intel Xeon).", "Together these used 3.9 vCPU-hours."]}}